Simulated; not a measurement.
{"formula": "Cs7Fe2O8", "space_group": "P2_1/c", "property": "effective masses", "method": {"name": "r²SCAN+U without spin–orbit coupling or phonons, as the bare bands' conductivity masses, averaged over each edge's carriers at 300 K", "program": "The DFT code and BoltzTraP2 26.3.1"}, "notes": ["A carrier's mass is the harmonic mean over directions.", "The distance to the next band is the least at one k-point, among the states within 0.1 eV of the edge.", "A density-of-states mass is that of one band with both spins which would hold as many carriers.", "The moments are held in their order, which a real crystal may have lost at 300 K. Another order, even of nearly the same energy, can halve or double a heavy mass.", "Values are capped at 50 mₑ. A heavier mass is only rough, and the interpolation's noise can make it far too light.", "These masses can depend strongly on the U, and with the same U two codes differed by a quarter in one of our tests. Real carriers in such a crystal may hop as small polarons, which are left out.", "Coordinates of k are in the reciprocal axes of the conventional cell.", "The remaining notes are on the crystal's structure and ground state.", "In our tests on oxides, the gap in r²SCAN with a U missed measured ones by 0.5 eV on average, and was about as often too wide as too narrow.", "r²SCAN+U can choose the wrong magnetic order, or give one to a crystal that really has none."], "caution": "Some of these results are doubtful; see the notes after them.", "values": {"electron_mass_mₑ": "over 50", "electron_masses_by_direction_mₑ": {"along a": 24, "along b": "over 50", "normal to the ab plane": "over 50"}, "electron_density_of_states_mass_mₑ": 8.1, "effective_density_of_conduction_states_at_300_K_per_cm3": 5.8e+20, "conduction_bottom_at": "zone-boundary point k = (0.5, 0, 0)", "distance_to_the_next_conduction_band_of_its_spin_eV": 0.0, "distance_to_the_conduction_bottom_of_the_other_spin_eV": 1.3, "hole_mass_mₑ": 25, "hole_masses_by_direction_mₑ": {"along b": 10, "along a": "over 50", "normal to the ab plane": "over 50"}, "hole_density_of_states_mass_mₑ": 7.2, "effective_density_of_valence_states_at_300_K_per_cm3": 4.8e+20, "valence_top_at": "zone-boundary point k = (0.5, 0, 0)", "distance_to_the_next_valence_band_of_its_spin_eV": 0.0, "distance_to_the_valence_top_of_the_other_spin_eV": 0.69}, "structure": {"cell": {"a": 6.632, "b": 11.084, "c": 21.747, "beta": 92.32}, "sites": [["Cs", "4e", 0.1024, 0.0561, 0.1251], ["Cs", "4e", 0.114, 0.6675, 0.8039], ["Cs", "4e", 0.1992, 0.0594, 0.451], ["Cs", "4e", 0.2798, 0.7167, 0.1334], ["Cs", "4e", 0.307, 0.1074, 0.9665], ["Cs", "4e", 0.3735, 0.5039, 0.2872], ["Cs", "4e", 0.394, 0.1459, 0.61], ["Fe", "4e", 0.2236, 0.1662, 0.2914], ["Fe", "4e", 0.2194, 0.726, 0.4722], ["O", "4e", 0.0044, 0.696, 0.9365], ["O", "4e", -0.0078, 0.5885, 0.2314], ["O", "4e", 0.1789, 0.2158, 0.8403], ["O", "4e", 0.2111, 0.6153, 0.5323], ["O", "4e", 0.3124, 0.641, 0.4076], ["O", "4e", 0.3355, 0.2414, 0.2324], ["O", "4e", 0.3675, 0.049, 0.3216], ["O", "4e", 0.3658, 0.6547, 0.0093]], "relaxed_in": "r²SCAN+U (U = 2.5 eV on Fe)", "starting_structure": "a calculated one from the Materials Cloud three-dimensional crystals database, as copied in the data set Massive Atomic Diversity"}, "ground_state": {"method": "r²SCAN+U", "program": "dft", "energy_above_hull_meV_per_atom": 0, "magnetic_order": "ferromagnetic", "kind_of_order_is_decided_in_this_method": false}, "notes_on_the_results": {"notes": ["Electrons, whose edge lies at the zone-boundary point k = (0.5, 0, 0): 24.5 mₑ along a, 84 along b and 260 normal to the ab plane, with a harmonic mean of 53. Their density-of-states mass, that of one band with both spins which would hold as many carriers as all their valleys do, is 8.07 mₑ. At the edge's own wavevector, the next band of its spin lies 0.01 eV higher. Among the states within 0.1 eV of the edge, that vertical distance falls to zero. The other spin's edge lies about 1.30 eV higher.", "Holes, whose edge lies at the zone-boundary point k = (0.5, 0, 0): 10.1 mₑ along b, 51 along a and over 770 normal to the ab plane, with a harmonic mean of 25.0. Their density-of-states mass, that of one band with both spins which would hold as many carriers as all their valleys do, is 7.15 mₑ. Two bands of one spin meet at the edge, to within 5 meV. The other spin's edge lies about 0.69 eV lower.", "The gap of these bands, 0.42 eV, is well under HSE06's, 1.56, but HSE06 can overstate the gaps of such compounds, so either may be the nearer.", "The real crystal may be a metal, without these band edges.", "The remaining notes are on the crystal's structure and ground state.", "The magnetic order is undecided, since the lowest states are too close to rank with confidence."], "on_the_method": {"known_error": "We have no test on magnets or on bands as narrow as its electrons' and holes', whose masses depend strongly on the functional and the U, and whose real carriers often hop as small polarons."}}, "run_times": {"this_property": ["r²SCAN+U single point with band energies, 6 runs (68 atoms, 36 k-points, spin-polarised): from 74 s (bands at 14 k-points) to 17 min (bands at 160 k-points) on 16 vCPUs, summing to 58 min.", "BoltzTraP2, band interpolation and Boltzmann transport (68 atoms, 16 bands, 62 irreducible k-points): 2 s on 4 vCPUs (AMD EPYC).", "Together these used 16 vCPU-hours."]}}